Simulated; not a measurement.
{"formula": "La2Pd4SnSb3", "space_group": "P-4m2", "property": "Bader charges", "method": {"name": "r²SCAN, with Bader's analysis of the density", "program": "our DFT code", "known_error": "In our tests on over 100 crystals, our DFT code's and VASP's mean charges of an element differed by 0.01 e in the median, and by about 0.3 e at most, in perchlorates, where our DFT code's match a calculation with all the electrons."}, "notes": ["Sites are numbered by element in the order of the structure's list, and are given only where an element's atoms differ by 0.05 e or more.", "A Bader charge is not an oxidation state: in a salt it's usually smaller, and in an alloy it also counts how the atoms share the space.", "Our own script averages the atoms' charges, and gives any maximum of the density on a bond between two like atoms of a non-metal or metalloid to those atoms.", "Electrons between the atoms, as in an electride, count as an atom's unless the density has a maximum there.", "The values leave out spin–orbit coupling."], "structure": {"cell": {"a": 4.6, "c": 10.788}, "sites": [["La", "2g", 0, 0.5, 0.2396], ["Pd", "1a", 0, 0, 0], ["Pd", "1b", 0.5, 0.5, 0], ["Pd", "2g", 0, 0.5, 0.6294], ["Sn", "1c", 0.5, 0.5, 0.5], ["Sb", "1d", 0, 0, 0.5], ["Sb", "2g", 0, 0.5, 0.8707]], "relaxed_in": "r²SCAN", "starting_structure": "a calculated one from the Alexandria database"}, "values": {"mean_charges_e": {"La": 1.61, "Pd": -0.75, "Sn": 0.22, "Sb": -0.15}, "charges_of_unlike_sites_e": {"Pd1": -0.62, "Pd2": -0.62, "Pd3": -0.88, "Sb1": -0.08, "Sb2": -0.18}, "mean_basin_volumes_Å3": {"La": 23.5, "Pd": 21.3, "Sn": 22.3, "Sb": 24.6}}, "ground_state": {"method": "r²SCAN", "program": "our DFT code", "energy_above_hull_meV_per_atom": 6, "magnetic_order": "none"}, "run_times": {"this_property": ["Our DFT code, r²SCAN single point with Bader charges (10 atoms, 384 k-points): 45 s on 4 vCPUs (AMD EPYC)."]}}